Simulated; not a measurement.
{"formula": "RbKGeSe2S", "space_group": "C2/m", "property": "spin–orbit splittings at the band edges", "method": {"name": "r²SCAN with spin–orbit coupling", "program": "dft", "known_error": "In our tests on 11 semiconductors with no atom heavier than tellurium, r²SCAN's split-off energies were typically 5% under the measured ones (in Carrier and Wei, arXiv:cond-mat/0403409), while its gaps are usually too narrow, and its spin splittings have had only one test against measurement (Sakano et al., arXiv:1205.3005)."}, "notes": ["The bands, and so the gap, were made self-consistent with spin–orbit coupling, with no atom moved.", "The crystal has an inversion, which with time reversal keeps every level twofold, so no band's spins are split.", "Coordinates of k are in the reciprocal axes of the conventional cell.", "The remaining notes are on the crystal's structure and ground state.", "The gap in r²SCAN+rVV10 is typically 20 to 30% too narrow, by our tests."], "values": {"r²SCAN_gap_without_the_coupling_eV": 2.13, "r²SCAN_gap_with_the_coupling_eV": 2.09, "valence_top_at": "zone-boundary point k = (0, 0, 0.5)", "conduction_bottom_at": "zone-boundary point k = (1, 0, −0.5)", "valence_spin_splitting_meV": 0, "valence_spin_splitting_coefficient_α_eV_Å": 0, "conduction_spin_splitting_meV": 0, "conduction_spin_splitting_coefficient_α_eV_Å": 0}, "structure": {"cell": {"a": 13.71, "b": 6.884, "c": 9.899, "beta": 127.06}, "sites": [["Rb", "4i", 0.2033, 0, 0.8239], ["K", "4i", 0.4157, 0, 0.6391], ["Ge", "4i", 0.1197, 0, 0.1859], ["Se", "4i", 0.113, 0, 0.4116], ["Se", "4i", 0.3079, 0, 0.2403], ["S", "4g", 0, 0.2454, 0]], "relaxed_in": "r²SCAN+rVV10", "starting_structure": "a calculated one from the Open Quantum Materials Database"}, "ground_state": {"method": "r²SCAN+rVV10", "program": "dft", "energy_above_hull_meV_per_atom": 0, "magnetic_order": "none"}, "notes_on_the_results": {"notes": ["Without the coupling, neither edge is a threefold level that lies clear of the other bands, so no split-off energy is given."]}, "run_times": {"this_property": ["r²SCAN single point, 2 runs (12 atoms): 14 s (30 k-points) and 28 s (108 k-points) on 4 vCPUs (Intel Xeon).", "r²SCAN single point with band energies (12 atoms, 30 k-points, bands at 62 k-points): 19 s on 16 vCPUs (Intel Xeon).", "r²SCAN single point with band energies (12 atoms, 30 k-points, bands at 10 k-points): 20 s on 4 vCPUs (Intel Xeon).", "r²SCAN+SOC single point with band energies (12 atoms, 30 k-points, with a search for the band edges over many further k-points): 34 s on 16 vCPUs (Intel Xeon).", "Together these used 18 vCPU-minutes."]}}